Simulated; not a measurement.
{"formula": "Hg2As3Br", "space_group": "C2/c", "property": "point defect", "of": {"defect": "O on Br's site"}, "method": {"name": "HSE06 supercell at one k-point, with the atoms held where r²SCAN+rVV10 left them after a search in PBEsol, and corrected for its size", "program": "VASP 6.6.1, with our DFT code for the band gap and the permittivities, and pydefect 0.10.1 for the correction"}, "notes": ["Charges from +1 to −1 were calculated, in a supercell of 48 atoms whose images lie 10.6 Å apart. There, at one mean-value k-point, away from Γ, VASP relaxed eleven defect structures with PBEsol, and then, with r²SCAN+rVV10, the best at each charge that the defect held. A relaxation stops, often at its first step in the second functional, once it is predicted to gain under 4 meV more in the first or 8 meV in the second, and that gain is counted. One that runs out of steps may have up to 50 meV left. The size correction (after Kumagai and Oba) uses a static permittivity of 18 to 21 by axis.", "VASP then ran HSE06 on three of the defect's structures and on the perfect cell, with the atoms held. Those are the states that were stable in r²SCAN or might become so, and the hybrid hasn't tested any other charge. The valence-band top is the perfect cell's highest level, moved by r²SCAN's step from its k-point to the true top, and the gap of 1.5 eV is HSE06's by our DFT code. These values leave out spin–orbit coupling, which hardly changes the ground state's gap.", "The remaining notes are on the crystal's structure and ground state.", "Without spin–orbit coupling, a narrow gap in r²SCAN+rVV10 of a compound of Sb, Te, Hg or Tl can be too wide as well as too narrow."], "caution": "Some of these results are doubtful; see the notes after them.", "structure": {"cell": {"a": 8.121, "b": 9.32, "c": 8.171, "beta": 99.25}, "sites": [["Hg", "8f", 0.2213, 0.1321, 0.1538], ["As", "4e", 0, 0.295, 0.25], ["As", "8f", 0.1292, 0.4387, 0.4855], ["Br", "4e", 0, 0.8653, 0.25]], "relaxed_in": "r²SCAN+rVV10", "starting_structure": "a calculated one from the Materials Project"}, "values": {"host_band_gap_eV": 1.46, "stable_charges": [1, -1], "transition_levels": [{"charges": "+1/-1", "above_valence_band_eV": 1.25, "below_conduction_band_eV": 0.21}]}, "ground_state": {"method": "r²SCAN+rVV10", "program": "our DFT code", "energy_above_hull_meV_per_atom": 0, "magnetic_order": "none"}, "notes_on_the_results": {"notes": ["As the Fermi level rises through the gap, the defect's charge goes from +1 to −1. (+1/−1) lies 1.25 eV above the valence-band top and 0.21 eV below the conduction-band bottom. It takes more than one electron at once (negative U), and there the charge 0 lies 0.20 eV higher by a hydrogen-like estimate.", "Counting from the valence-band top, the study from r²SCAN+rVV10's energies, in the same gap, has (+1/−1) at 1.05 eV.", "At a charge of −1, it has 1 As at 1.73 Å and 2 Hg at 2.73 Å, where Br had 6 Hg at 3.15 to 3.49 Å and 2 As at 3.81 Å (of which 4 Hg are now 3.38 to 4.48 Å away and 1 As is now 4.14 Å away), and lies 1.2 Å off the site, and one As atom has moved 1.0 Å towards the defect's site. At a charge of +1, it has 1 As at 1.70 Å and 1 Hg at 2.42 Å, where Br had 6 Hg at 3.15 to 3.49 Å and 2 As at 3.81 Å (of which 5 Hg are now 3.92 to 5.81 Å away and 1 As is now 4.66 Å away), and lies 2.7 Å off the site.", "At a charge of +1 and −1 at least one starting structure didn't settle, or rearranged the whole cell, and is left out.", "At a charge of +1 it has moved so far that it is really an interstitial beside a vacancy. Only the nearest neighbours are listed, so longer bonds may be left out.", "The remaining notes are on the crystal's structure and ground state.", "Learned potentials relaxed some other structures of this formula and put them higher, and DFT didn't calculate them, so one may still be lower."], "on_the_method": {"known_error": "Only two deep acceptors' levels were checked, which were 0.06 and 0.13 eV deeper than measured."}}, "run_times": {"this_property": ["Our DFT code, r²SCAN single point, 2 runs (12 atoms): 11 s (32 k-points) and 27 s (147 k-points) on 4 vCPUs (AMD EPYC).", "Our DFT code, r²SCAN single point with band energies, 3 runs (12 atoms, 32 k-points): from 8 s (bands at 55 k-points) to 11 s (bands at 72 k-points) on 16 vCPUs (AMD EPYC), summing to 28 s.", "Our DFT code, HSE06 single point with band energies (12 atoms, 63 k-points, bands at 8 k-points): 3.6 min on 16 vCPUs (AMD EPYC).", "Our DFT code, r²SCAN single point with band energies (12 atoms, 75 k-points, bands at 4 k-points): 18 s on 4 vCPUs (Intel Xeon).", "Our DFT code, r²SCAN DFPT Γ-point phonons, permittivity and Born charges with their ground state (12 atoms, 75 k-points, further k-points of its own for the field's response): 3.1 min on 16 vCPUs (Intel Xeon).", "pydefect, finite-size charge corrections, 11 runs: 2 to 3 s each on 4 vCPUs, summing to 29 s.", "Its runs, timed or not, include those on the perfect crystal, and the semilocal search for the defect's structures."]}}